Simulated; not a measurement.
{"formula": "ScPd5Ge", "space_group": "P4/mmm", "property": "orbital make-up of the electronic states", "method": {"name": "r²SCAN, with Löwdin's projections of the states", "program": "our DFT code", "known_error": "In our tests on 61 crystals, our DFT code and VASP agreed within 0.05 eV on a centre and 1 point on a share nine times in ten, but another choice of orbitals often changes a share by 10 to 60% of itself, and typically moves a centre by 0.1 eV, or by 0.3 for an early metal's d and 0.7 for a metal's p."}, "notes": ["Our DFT code projects the states on free atoms' orbitals, made orthogonal by Löwdin's method, and our own script averages over energy, so counts and shares are approximate.", "A shell's centre is the mean energy of the middle 80% of its filled states, over all its element's atoms, and its marks are the means around their 10% and 90% points. Its count includes its share of the bonds, so a formally empty shell has one too.", "Energies are from the Fermi level, and states are counted down to −12 eV, or −17 for Sc 3d, Ge 4s and Ge 4p. A shell may have gaps between its marks, so its centre is a mean and needn't be a level. Weight in a distant band can pull a mark far out, and the centre too.", "Densities of states are of both spins, and are converged to about 5%, except beside narrow peaks and in dips. Those at the Fermi level are averaged over about 0.1 eV, so beside a steep edge they take in its tail.", "The rest of the states lies in shells that aren't named, such as most elements' outer s, or in no orbital, as between the atoms. Most metals' empty p shells aren't projected on, so their neighbours' counts and shares take in part of that weight.", "The d shell of Sc is wide enough to take in part of the neighbours' states, so its weight in the filled states and at the Fermi level can be too high."], "values": {"filled_shells": {"Sc 3d": {"electrons_per_atom": 1.7, "centre_eV": -2.53, "lower_mark_eV": -4.6, "upper_mark_eV": -0.5}, "Pd 4d": {"electrons_per_atom": 9.3, "centre_eV": -2.97, "lower_mark_eV": -4.7, "upper_mark_eV": -1.3}, "Ge 4s": {"electrons_per_atom": 1.4, "centre_eV": -9.4, "lower_mark_eV": -10.4, "upper_mark_eV": -2.7}, "Ge 4p": {"electrons_per_atom": 2.8, "centre_eV": -3.93, "lower_mark_eV": -5.7, "upper_mark_eV": -0.8}}, "states_at_the_fermi_level_per_eV_per_atom": 0.17, "mean_states_per_eV_per_atom_in_ranges_from_the_fermi_level": {"−1.5 to 0 eV": 0.73, "−0.3 to 0 eV": 0.22, "0 to 0.3 eV": 0.16, "0 to 1.5 eV": 0.22}, "shares_at_the_fermi_level_percent": {"Pd 4d": 26, "Ge 4p": 15, "Sc 3d": 15, "Ge 4s": 4, "the rest": 39}, "states_at_the_fermi_level_per_eV_per_atom_of_its_element": {"Sc 3d": 0.18, "Pd 4d": 0.062, "Ge 4s": 0.054, "Ge 4p": 0.19}}, "structure": {"cell": {"a": 3.981, "c": 7.032}, "sites": [["Sc", "1a", 0, 0, 0], ["Pd", "1c", 0.5, 0.5, 0], ["Pd", "4i", 0, 0.5, 0.2861], ["Ge", "1d", 0.5, 0.5, 0.5]], "relaxed_in": "r²SCAN", "starting_structure": "a calculated one from the Alexandria database"}, "ground_state": {"method": "r²SCAN", "program": "our DFT code", "energy_above_hull_meV_per_atom": 0, "magnetic_order": "none"}, "notes_on_the_results": {"notes": ["Within 1.5 eV of the Fermi level the density of states, per eV and atom and averaged over about 0.1 eV, is highest (1.17) at the lower end of that range. Within 1.5 eV of the Fermi level it is lowest (0.13) at +0.65 eV."]}, "run_times": {"this_property": ["Our DFT code, r²SCAN single point with density of states (7 atoms, 405 k-points, 2,890-point k-mesh for the density of states): 40 s on 4 vCPUs (AMD EPYC)."]}}